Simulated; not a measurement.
{"formula": "CoPdSn4", "space_group": "R-3m", "property": "orbital make-up of the electronic states", "method": {"name": "r²SCAN, with Löwdin's projections of the states", "program": "our DFT code", "known_error": "In our tests on 61 crystals, our DFT code and VASP agreed within 0.05 eV on a centre and 1 point on a share nine times in ten, but another choice of orbitals often changes a share by 10 to 60% of itself, and typically moves a centre by 0.1 eV, or by 0.3 for an early metal's d and 0.7 for a metal's p."}, "notes": ["Our DFT code projects the states on free atoms' orbitals, made orthogonal by Löwdin's method, and our own script averages over energy, so counts and shares are approximate.", "A shell's centre is the mean energy of the middle 80% of its filled states, over all its element's atoms, and its marks are the means around their 10% and 90% points. Its count includes its share of the bonds, so a formally empty shell has one too.", "Energies are from the Fermi level, and states are counted down to −12 eV, or −17 for Sn 5s and Sn 5p. A shell may have gaps between its marks, so its centre is a mean and needn't be a level. Weight in a distant band can pull a mark far out, and the centre too.", "Densities of states are of both spins, and are converged to about 5%, except beside narrow peaks and in dips. Those at the Fermi level are averaged over about 0.1 eV, so beside a steep edge they take in its tail.", "The rest of the states lies in shells that aren't named, such as most elements' outer s, or in no orbital, as between the atoms. Most metals' empty p shells aren't projected on, so their neighbours' counts and shares take in part of that weight.", "These states are calculated without spin–orbit coupling, which would split Sn 5p.", "The remaining notes are on the crystal's structure and ground state.", "r²SCAN puts the magnetic metals Cr, Fe and Co too low in energy beside many of their compounds, so one that has been made can seem unstable, most of all where that element is among its competing phases. r²SCAN puts grey tin, the reference for Sn, about 0.1 eV per atom too far below white tin, the metal (against the real difference in Mehl et al., arXiv:2010.07168). So a metal's formation energy can be about 0.1 eV too high for each Sn atom, as our fit to measured intermetallics also finds, with a wide scatter. That changes its energy above the hull only where elemental Sn is a competing phase."], "values": {"filled_shells": {"Co 3d": {"electrons_per_atom": 8.1, "centre_eV": -1.5, "lower_mark_eV": -3.0, "upper_mark_eV": -0.7}, "Pd 4d": {"electrons_per_atom": 9.3, "centre_eV": -3.92, "lower_mark_eV": -5.5, "upper_mark_eV": -2.4}, "Sn 5s": {"electrons_per_atom": 1.4, "centre_eV": -7.67, "lower_mark_eV": -10.4, "upper_mark_eV": -2.5}, "Sn 5p": {"electrons_per_atom": 2.6, "centre_eV": -3.73, "lower_mark_eV": -8.3, "upper_mark_eV": -0.8}}, "states_at_the_fermi_level_per_eV_per_atom": 0.33, "mean_states_per_eV_per_atom_in_ranges_from_the_fermi_level": {"−1.5 to 0 eV": 0.83, "−0.3 to 0 eV": 0.32, "0 to 0.3 eV": 0.37, "0 to 1.5 eV": 0.45}, "shares_at_the_fermi_level_percent": {"Sn 5p": 42, "Co 3d": 31, "Sn 5s": 14, "Pd 4d": 7, "the rest": 6}, "states_at_the_fermi_level_per_eV_per_atom_of_its_element": {"Co 3d": 0.63, "Pd 4d": 0.14, "Sn 5s": 0.07, "Sn 5p": 0.21}}, "structure": {"cell": {"a": 4.445, "c": 21.999}, "sites": [["Co", "3a", 0, 0, 0], ["Pd", "3b", 0, 0, 0.5], ["Sn", "6c", 0, 0, 0.1197], ["Sn", "6c", 0, 0, 0.3712]], "relaxed_in": "r²SCAN", "starting_structure": "a guess, made by putting other elements into a known structure and scaling its cell"}, "ground_state": {"method": "r²SCAN", "program": "our DFT code", "energy_above_hull_meV_per_atom": 25, "magnetic_order": "none"}, "notes_on_the_results": {"notes": ["Within 1.5 eV of the Fermi level the density of states, per eV and atom and averaged over about 0.1 eV, is highest (1.73) at −1.30 eV. It stays above half of that from −1.48 to −0.68 eV. Within 1.5 eV of the Fermi level it is lowest (0.31) at −0.10 eV."]}, "run_times": {"this_property": ["Our DFT code, r²SCAN single point with density of states (6 atoms, 9×9×9 k-mesh, 17×17×17 k-mesh for the density of states): 15 s on 16 vCPUs (Intel Xeon)."]}}